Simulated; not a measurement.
{"formula": "KSmS2", "space_group": "R-3m", "property": "electric field gradients and quadrupole couplings", "method": {"name": "r²SCAN+rVV10", "program": "our DFT code", "known_error": "In our tests on 74 crystals, 83 quadrupole couplings of various elements lay typically 10% from the measured ones, and within 25% four times in five, though small ones can be far off."}, "notes": ["The gradients are for atoms at rest. Vzz is the tensor's principal value of largest size. A coupling is the size of eQVzz/h, for the isotope's tabulated quadrupole moment Q (Stone, IAEA, INDC(NDS)-0833, 2021).", "Any hyperfine field from the 4f moments of Sm is left out.", "The remaining notes are on the crystal's structure and ground state.", "Sm is calculated as trivalent, with its 4f electrons held in the core, so their moment and levels are left out. Its PAW file is pslibrary's, regenerated with an added f projector that was set by agreement with VASP.", "Sm's empty 4f level may really lie below the conduction band, and narrow the gap.", "The gap in r²SCAN+rVV10 is usually too narrow, unless a real 4f level lies inside it."], "values": {"sites": {"K": {"Vzz_1e21_V_per_m2": -1.53, "asymmetry": 0.0, "Vzz_axis": "along c", "isotope": "39K", "quadrupole_coupling_size_MHz": 2.23, "highest_NQR_line_MHz": 1.11}, "Sm": {"Vzz_1e21_V_per_m2": null}, "S": {"Vzz_1e21_V_per_m2": 0.05, "asymmetry": 0.0, "isotope": "33S", "quadrupole_coupling_size_MHz": 0.084, "highest_NQR_line_MHz": 0.042}}}, "structure": {"cell": {"a": 4.11, "c": 21.831}, "sites": [["K", "3a", 0, 0, 0], ["Sm", "3b", 0, 0, 0.5], ["S", "6c", 0, 0, 0.2362]], "relaxed_in": "r²SCAN+rVV10", "starting_structure": "a measured one from the Crystallography Open Database"}, "ground_state": {"method": "r²SCAN+rVV10", "program": "our DFT code", "energy_above_hull_meV_per_atom": 0, "magnetic_order_without_4f_moments": "none"}, "notes_on_the_results": {"notes": ["In 10²¹ V/m², Vzz comes out as +3.99 (asymmetry 0.00) at Sm. That isn't given as a value, since the 4f electrons are frozen as a round shell, which leaves out their own gradient."]}, "run_times": {"this_property": ["Our DFT code, r²SCAN+rVV10 single point with electric field gradients (4 atoms, 392 k-points): 5 s on 4 vCPUs (AMD EPYC)."]}}